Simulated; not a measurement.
{"formula": "Ti2Ir2BiAs", "space_group": "Pm", "property": "point defect", "of": {"defect": "N on As's site", "site": ["As", "1a", 0.9938, 0, 0.5134]}, "method": {"name": "r²SCAN supercell at one k-point, searched from several starting structures in PBEsol, corrected for its size, and set against HSE06's band edges", "program": "VASP 6.6.1, with our DFT code for the band edges and the permittivity, and pydefect 0.10.1 for the correction"}, "notes": ["This method has missed carriers that trap themselves on low-spin Co in its oxides, so it may miss one on Ir here, and a level near a band edge may in truth be deeper.", "An electron that might trap itself beside it wasn't sought. Only the nearest neighbours are listed, so longer bonds may be left out.", "The remaining notes are on the crystal's structure and ground state.", "With spin–orbit coupling a gap in r²SCAN is usually too narrow, so it needn't be nearer the real one than the gap without."], "caution": "Some of these results are doubtful; see the notes after them.", "structure": {"cell": {"a": 10.539, "b": 4.289, "c": 10.606, "beta": 109.55}, "sites": [["Ti", "1a", 0, 0, 0], ["Ti", "1a", 0.2403, 0, 0.7553], ["Ti", "1a", 0.489, 0, 0.5099], ["Ti", "1a", 0.748, 0, 0.2739], ["Ti", "1b", 0.1194, 0.5, 0.3985], ["Ti", "1b", 0.3729, 0.5, 0.1353], ["Ti", "1b", 0.6128, 0.5, 0.8787], ["Ti", "1b", 0.8736, 0.5, 0.635], ["Ir", "1a", 0.0018, 0, 0.7563], ["Ir", "1a", 0.238, 0, 0.5174], ["Ir", "1a", 0.5071, 0, 0.2729], ["Ir", "1a", 0.7437, 0, 0.0078], ["Ir", "1b", 0.1239, 0.5, 0.1172], ["Ir", "1b", 0.3595, 0.5, 0.8732], ["Ir", "1b", 0.604, 0.5, 0.6242], ["Ir", "1b", 0.8728, 0.5, 0.4009], ["Bi", "1a", 0.2441, 0, 0.2622], ["Bi", "1a", 0.4926, 0, 0.0118], ["Bi", "1a", 0.7433, 0, 0.7555], ["Bi", "1b", 0.8746, 0.5, 0.1407], ["As", "1a", 0.9938, 0, 0.5134], ["As", "1b", 0.1202, 0.5, 0.8783], ["As", "1b", 0.3651, 0.5, 0.6342], ["As", "1b", 0.6203, 0.5, 0.39]], "relaxed_in": "r²SCAN", "starting_structure": "a calculated one from the Open Quantum Materials Database"}, "values": {"host_band_gap_eV": 1.24, "stable_charges": [0, -1, -2, -3], "further_charges_may_be_stable": true, "transition_levels": [{"charges": "0/-1", "above_valence_band_eV": null, "below_conduction_band_eV": null}, {"charges": "-1/-2", "above_valence_band_eV": 0.33, "below_conduction_band_eV": 0.91}, {"charges": "-2/-3", "above_valence_band_eV": 0.77, "below_conduction_band_eV": 0.47}], "formation_energy_with_fermi_level_at_valence_band_top_eV": {"0": null, "-1": 6.79, "-2": 7.12, "-3": 7.89, "-4": 9.19}, "formation_energy_with_fermi_level_in_mid_gap_eV": 5.88, "growth_for_these_energies": {"favours_the_defect": "most", "chemical_potentials_from_elements_at_0_K_eV": {"N": -2.74, "As": -0.99}, "in_equilibrium_with": ["the phases into which the crystal would decompose, in its place", "solid TiIr from OQMD", "solid TiIrAs (structure by analogy)", "solid Ti₃Ir₄ (structure by analogy)", "solid TiN from the Materials Project"]}, "unpaired_electrons": {"0": 0, "-1": 1, "-2": 0, "-3": 1}, "capture_of_a_carrier": {"charge_before": -3, "captures": "hole", "zero_phonon_line_eV": 0.77, "relaxation_energy_eV": 0.1, "mean_phonon_energy_meV": 26, "huang_rhys_factor": 3.7, "classical_barrier_to_nonradiative_capture_eV": 1.2, "emission_peak_if_radiative_eV": 0.68, "emission_width_at_300_K_eV": 0.17}}, "ground_state": {"method": "r²SCAN", "program": "our DFT code", "energy_above_hull_meV_per_atom": 69, "magnetic_order": "none"}, "notes_on_the_results": {"notes": ["Charges from +2 to −4 were calculated, in a supercell of 72 atoms whose images lie 10.5 Å apart. There, at one mean-value k-point, away from Γ, VASP relaxed 32 defect structures with PBEsol, and then, with r²SCAN, the best at each charge that the defect held. A relaxation stops, often at its first step in the second functional, once it is predicted to gain under 4 meV more in the first or 8 meV in the second, and that gain is counted. One that runs out of steps may have up to 50 meV left. The size correction (after Kumagai and Oba) uses a static permittivity of 27. Of three sites it is on the one that is lowest at a charge of 0, by 0.08 and 0.20 eV in PBEsol. Its other charges were started only there, and on another site its levels may differ. Of the four sites that As has, only three were calculated.", "Aligned by the mean electrostatic potential, HSE06's valence-band top lies 0.22 eV below r²SCAN's, and its conduction-band bottom 0.18 eV above r²SCAN's, whose gap is 0.85 eV with the supercell's settings. These values leave out spin–orbit coupling, which narrows the ground state's gap by 0.12 eV. Unless it is said below, a deep level stays put while those edges move, so its depth changes by that edge's shift.", "At a charge of 0 and −1 the hole has a wide orbital made of the band's own states, so that hole's energy is counted from the valence-band top, and moves with it from r²SCAN to HSE06. It isn't clear whether one of its orbitals shifts with a band edge from r²SCAN to HSE06, which leaves its donor level and its acceptor level unsettled.", "At a charge of 0, it has 3 Ti at 1.88 to 2.92 Å and 2 Ir at 2.18 to 2.34 Å, where As had 4 Ir at 2.55 to 2.58 Å and 6 Ti at 2.96 to 2.99 Å (of which 3 Ti are now 3.66 to 4.28 Å away and 2 Ir are now 3.17 to 3.93 Å away), and lies 1.3 Å off the site, and one Ti atom has moved 0.8 Å towards the defect's site. At a charge of −1, with one unpaired electron and 68% of the atoms' spin on four Ti, it has 3 Ti at 1.88 to 2.87 Å and 2 Ir at 2.20 to 2.35 Å, where As had 4 Ir at 2.55 to 2.58 Å and 6 Ti at 2.96 to 2.99 Å (of which 3 Ti are now 3.68 to 4.27 Å away and 2 Ir are now 3.17 to 3.94 Å away), and lies 1.3 Å off the site, and one Ti atom has moved 0.8 Å towards the defect's site. At a charge of −2, it has 3 Ti at 1.87 to 2.80 Å and 2 Ir at 2.19 to 2.38 Å, where As had 4 Ir at 2.55 to 2.58 Å and 6 Ti at 2.96 to 2.99 Å (of which 3 Ti are now 3.68 to 4.32 Å away and 2 Ir are now 3.20 to 3.93 Å away), and lies 1.4 Å off the site, and one Ti atom has moved 0.9 Å towards the defect's site. At a charge of −3, with one unpaired electron and 68% of the atoms' spin on four Ti, it has 3 Ti at 1.87 to 2.80 Å and 2 Ir at 2.19 to 2.39 Å, where As had 4 Ir at 2.55 to 2.58 Å and 6 Ti at 2.96 to 2.99 Å (of which 3 Ti are now 3.69 to 4.21 Å away and 2 Ir are now 3.22 to 3.95 Å away), and lies 1.4 Å off the site, and one Ti atom has moved 0.9 Å towards the defect's site.", "At a charge of −4 it or the atoms near it can rearrange, but the best such structure that was found misses being stable by 0.05 eV where it comes nearest: it has 3 Ti at 1.91 to 2.86 Å and 2 Ir at 2.28 Å, where As had 4 Ir at 2.55 to 2.58 Å and 6 Ti at 2.96 to 2.99 Å (of which 3 Ti are now 3.63 to 4.14 Å away and 2 Ir are now 3.28 to 3.90 Å away), and lies 1.4 Å off the site, and one Ti atom has moved 0.9 Å towards the defect's site.", "These energies put the crystal 69 meV per atom above its competing phases of other formulas, so it is taken as level with them, which narrows the chemical potentials' range or fixes them.", "At a charge of −3 the defect can capture a hole from the valence-band top, which frees 0.77 eV. The atoms then move, by 1.9 amu^½ Å in mass-weighted distance, and give 0.10 eV to phonons, so the emission peaks at 0.68 eV. By the forces that set off that motion, the phonons' mean energy is 26 meV, and so the Huang–Rhys factor is 3.7. That makes the band 0.12 eV wide at half its height in the cold, and 0.17 eV at 300 K. The two states' parabolas cross 1.2 eV up, which is the classical barrier to capture without light. Any error in HSE06's gap passes into these energies. Stiff modes rule the phonons' mean energy, so the Huang–Rhys factor is a lower bound. In our tests in GaN, this method's emission peaks were 0.15 to 0.9 eV too low.", "These numbers aren't settled, and are only for information. With the Fermi level at the valence-band top, the formation energy came out at 7.58 eV at a charge of +2, 7.40 eV at +1 and 6.69 eV at 0. Counted from the valence-band top, the runs put the level (0/−1) at 0.10 eV.", "N₂ is taken as no richer than at 1000 K and 1 bar, and all else is at 0 K. No growth is in equilibrium with so unstable a crystal. Its own atoms' chemical potentials are on average 0.07 eV higher than those that are used, and one element's may be many times that, which would shift the formation energies, but not the levels.", "The remaining notes are on the crystal's structure and ground state.", "The ground state's band edges weren't searched for again with spin–orbit coupling, so its gap with that may be too wide.", "Spin–orbit coupling narrows the gap in r²SCAN little, if at all. In our tests on such compounds of Pb, Bi or Po, that gap was typically 20 to 30% narrower than HSE06's, which may itself be too wide."], "on_the_method": {"known_error": "This sort of defect wasn't checked systematically, but donors' levels deeper than 0.1 eV were 0.4 eV from measured ones on average, and anion vacancies' 0.6 eV; formation energies were 0.5 eV off for Schottky and Frenkel pairs, nearly all in halides, and a like calculation of neutral oxygen vacancies was 0.8 eV off."}}, "run_times": {"this_property": ["Our DFT code, r²SCAN single point (24 atoms, 24 k-points): 58 s on 4 vCPUs (Intel Xeon).", "Our DFT code, HSE06 single point with band energies (24 atoms, 48 k-points, bands at 1 k-point): 7.2 min on 32 vCPUs (Intel Xeon).", "Our DFT code, r²SCAN single point with band energies (24 atoms, 48 k-points, bands at 4 k-points): 12 s on 16 vCPUs (AMD EPYC).", "Our DFT code, r²SCAN DFPT Γ-point phonons, permittivity and Born charges with their ground state (24 atoms, 63 k-points, 250-point k-mesh for the density and further k-points of its own for the field's response): 12 min on 16 vCPUs (AMD EPYC).", "pydefect, finite-size charge corrections, 34 runs: 1 to 4 s each on 4 vCPUs (AMD EPYC), summing to 80 s.", "Its runs, timed or not, include those on the perfect crystal, and any on an element, but not those behind its hull of competing phases."]}}